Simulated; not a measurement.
{"formula": "CuGaSiSe4", "space_group": "I-4", "property": "surface energy and band edges", "of": {"face": "(1 0 0)", "termination": "half a plane of Se, with CuGaSi at 1.39 Å beneath it as cut"}, "method": {"name": "r²SCAN on a slab, with HSE06 for the band edges that are marked so", "program": "dft", "known_error": "In our tests on ten faces, ionisation energies were on average 0.4 eV off in HSE06 and 0.8 in r²SCAN, and up to 1.1 and 1.7 too low (MgO), and seven faces' affinities 0.3 and 0.4 eV off on average, and up to 0.9 and 1.2; the surface energy is untested."}, "notes": ["The band edges are the crystal's own, and leave out the face's states in the gap.", "The cut leaves half of one plane on each side, and a face that ends in a whole plane can have very different values.", "The cut breaks 3.5 Cu–Se (2.42 Å) and 3.5 Ga–Se (2.43 Å) bonds per nm², for the two new faces together.", "The slab is bare and stoichiometric. A learned potential (PET-OMat) chose its cut and starting positions, from which r²SCAN relaxed it, with its middle held. A reconstruction may have been missed.", "The remaining notes are on the crystal's structure and ground state.", "r²SCAN puts Cu's and Ag's filled d levels too high, so such a compound's gap is typically 0.6 to 1.1 eV too narrow, and can close."], "values": {"surface_energy_J_per_m2": 0.44, "ionisation_energy_eV": 6.05, "electron_affinity_eV": 4.17, "ionisation_energy_hse06_eV": 6.63, "electron_affinity_hse06_eV": 3.99, "gap_at_face_eV": 1.44, "filled_surface_states_above_valence_top_eV": 0.44, "tensile_surface_stress_averaged_over_directions_N_per_m": -0.1, "outer_atoms_move_out_from_slab_middle_A": {"Se": {"least": -0.03, "greatest": 0.14}}}, "structure": {"cell": {"a": 5.63, "c": 10.279}, "sites": [["Cu", "2a", 0, 0, 0], ["Ga", "2b", 0, 0, 0.5], ["Si", "2c", 0, 0.5, 0.25], ["Se", "8g", 0.2454, 0.2527, 0.1344]], "relaxed_in": "r²SCAN", "starting_structure": "a calculated one, made by putting other elements into a structure from the Materials Project or the Crystallography Open Database and relaxing it with the learned potential PET-OMat", "slab": {"atoms": 42, "thickness_A": 16.9, "surface_cell": {"a": 5.63, "b": 10.28, "gamma": 90.0}}}, "ground_state": {"method": "r²SCAN", "program": "dft", "energy_above_hull_meV_per_atom": 8, "magnetic_order": "none"}, "run_times": {"this_property": ["The learned potential PET-OMat, first guess at the structure, which DFT may not use (7 atoms): 10 s on 4 vCPUs (Intel Xeon).", "The learned potential PET-OMat, screening and relaxations of candidate slabs, 4 runs (at most 128 atoms): from 68 s (1 face) to 5.1 min (13 faces) on 16 vCPUs (AMD EPYC), summing to 9.2 min.", "r²SCAN single point, 16 runs: from 19 s (56 atoms, 2 k-points, cell with vacuum) to 2.5 min (42 atoms, 81 k-points, cell with vacuum) on 16 vCPUs (AMD EPYC), summing to 18 min.", "r²SCAN single point, 8 runs: from 9 s (7 atoms, 72 k-points) to 40 s (28 atoms, 8 k-points, cell with vacuum) on 4 vCPUs (AMD EPYC), summing to 2.5 min.", "r²SCAN relaxation in a fixed cell, 6 runs (cell with vacuum): from 22 s (28 atoms, 6 k-points, 5 steps) to 2.4 min (84 atoms, 6 k-points, 7 steps) on 16 vCPUs (AMD EPYC), summing to 5.8 min.", "r²SCAN single point with band energies, 3 runs (cell with vacuum): from 52 s (42 atoms, 16 k-points, bands at 20 k-points) to 3.8 min (84 atoms, 8 k-points, bands at 17 k-points) on 16 vCPUs (AMD EPYC), summing to 6.0 min.", "r²SCAN single point with band energies (7 atoms, 4×4×4 k-mesh, bands at 1 k-point): 7 s on 4 vCPUs (AMD EPYC).", "HSE06 single point (7 atoms, 4×4×4 k-mesh): 16 s on 16 vCPUs (AMD EPYC).", "HSE06 single point, 3 runs (cell with vacuum): from 42 s (28 atoms, 4 k-points) to 83 s (28 atoms, 6 k-points) on 16 vCPUs (AMD EPYC), summing to 3.4 min.", "Together these used 11 vCPU-hours.", "These runs were for 5 cuts of its faces together."]}}